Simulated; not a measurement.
{"formula": "PuClF", "space_group": "P-6m2", "property": "band gap", "method": {"name": "HSE06, without phonons or spin–orbit coupling", "program": "dft", "known_error": "We have no test on such magnets, and in our tests on four magnetic dioxides of actinides HSE06 missed the measured gap by 0.3 eV on average."}, "notes": ["Whether the gap is direct is judged in the zone of the magnetic cell, which is 4 times as large as the crystal's primitive cell and folds its bands.", "Spin–orbit coupling, which is left out, splits the 5f bands of plutonium, and may change this gap markedly.", "HSE06 with spin–orbit coupling isn't set up here for magnets.", "The remaining notes are on the crystal's structure and ground state.", "A partly filled 5f shell has several states in r²SCAN, and a calculation can end in one that is up to 0.1 eV per atom above the lowest, with another gap and another ranking of the magnetic orders.", "r²SCAN puts the filled 5f levels of plutonium too high and the empty ones too low, so the real gap may be much wider than r²SCAN's, as it was by 1.5 to 2 eV in our tests of three dioxides.", "The ground state's two gaps alone don't show whether spin–orbit coupling has inverted the bands.", "r²SCAN can choose the wrong magnetic order, or give one to a crystal that really has none."], "caution": "The crystal's structure or ground state is in some doubt; see the notes after the results.", "structure": {"cell": {"a": 4.251, "c": 3.654}, "sites": [["Pu", "1a", 0, 0, 0], ["Cl", "1d", "1/3", "2/3", 0.5], ["F", "1e", "2/3", "1/3", 0]], "relaxed_in": "r²SCAN", "starting_structure": "a calculated one from the Alexandria database"}, "values": {"band_gap_eV": 1.05, "gap_type": "direct", "least_direct_gap_eV": 1.05, "band_gap_with_spin_orbit_eV": null}, "ground_state": {"method": "r²SCAN", "program": "dft", "energy_above_hull_meV_per_atom": 26, "band_gap_eV": 0.66, "band_gap_with_spin_orbit_eV": 0.41, "magnetic_order": "antiferromagnetic"}, "notes_on_the_results": {"notes": ["The remaining notes are on the crystal's structure and ground state.", "The ground state's moments on plutonium are the spins alone, without the orbital moments that spin–orbit coupling brings. The real moments on plutonium, and their order, may be quite different, or they may vanish."]}, "run_times": {"this_property": ["HSE06 single point with band energies, 2 runs (12 atoms, 32 k-points, bands at 1 k-point, spin-polarised): 5.5 to 14 min each on 16 vCPUs (Intel Xeon).", "PBEsol+U single point, 3 runs (12 atoms, 12 k-points, spin-polarised): 26 s to 2.2 min each on 4 vCPUs (Intel Xeon), summing to 3.8 min.", "PBEsol+U search for the lowest filling of the orbitals (12 atoms, 12 k-points, spin-polarised, light settings): 3.6 min on 4 vCPUs (Intel Xeon).", "Together these used 5.8 vCPU-hours."]}}